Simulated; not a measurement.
{"formula": "Gd3Ir", "space_group": "Pnma", "property": "Mössbauer parameters", "of": {"nucleus": "155Gd"}, "method": {"name": "r²SCAN", "program": "dft", "known_error": "In our tests its isomer shifts missed 17 measured ones by 0.02 mm/s on average, of a range of 0.7."}, "notes": ["The parameters are for atoms at rest. Velocities are for the γ ray of 86.5 keV. The coupling is eQVzz, for the ground level's tabulated quadrupole moment Q of +1270 mb (Stone, IAEA, INDC(NDS)-0833, 2021). A site's number counts its element's sites in the structure's order.", "The isomer shift is against a source in SmPd₃, from the density at the nucleus by a straight line that is fitted to the measured shifts of 17 sites. Thirteen of those sites are in closely related silicides, and none is in an oxide. In our tests on three metals, Vzz was 0.4 to 1.6 times the measured one.", "Spin–orbit coupling is left out, which can move the gradients at and beside Gd and Ir. In our tests it moved some heavy elements' by next to nothing, and Bi's in Bi₂Se₃ by over half.", "The gradients are those of the magnetic state, whose order, uneven filling of the orbitals or slight distortion can give a site a gradient or an asymmetry that the structure's symmetry forbids.", "The remaining notes are on the crystal's structure and ground state.", "r²SCAN can choose the wrong magnetic order in a metal."], "structure": {"cell": {"a": 7.152, "b": 9.761, "c": 6.417}, "sites": [["Gd", "4c", 0.043, 0.25, 0.1503], ["Gd", "8d", 0.1721, 0.0668, 0.6743], ["Ir", "4c", 0.3803, 0.25, 0.9401]], "relaxed_in": "r²SCAN", "starting_structure": "a calculated one from the Open Quantum Materials Database"}, "values": {"sites": {"Gd1": {"isomer_shift_mm_per_s": 0.07, "quadrupole_coupling_mm_per_s": -5.26, "Vzz_1e21_V_per_m2": -12.0, "asymmetry": 0.22, "Vzz_axis": "at 23° to its shortest bond (to Ir)"}, "Gd2": {"isomer_shift_mm_per_s": 0.05, "quadrupole_coupling_mm_per_s": 3.95, "Vzz_1e21_V_per_m2": 8.98, "asymmetry": 0.5, "Vzz_axis": "at 89° to its shortest bond (to Ir)"}}, "mean_isomer_shift_mm_per_s": 0.05}, "ground_state": {"method": "r²SCAN", "program": "dft", "energy_above_hull_meV_per_atom": 5, "magnetic_order": "ferromagnetic"}, "notes_on_the_results": {"notes": ["No hyperfine field is given, since in our tests at Eu and Gd its contact part was 3 to 8 times the whole measured field."]}, "run_times": {"this_property": ["r²SCAN single point with electric field gradients, 2 runs (16 atoms, spin-polarised): 99 s (200 k-points) and 2.9 min (420 k-points) on 16 vCPUs (AMD EPYC)."]}}